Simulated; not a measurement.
{"formula": "Y2MgCrO6", "space_group": "P-1", "property": "Bader charges", "method": {"name": "r²SCAN+U (U = 1 eV on Cr), with Bader's analysis of the density", "program": "our DFT code", "known_error": "In our tests on over 100 crystals, our DFT code's and VASP's mean charges of an element differed by 0.01 e in the median, and by about 0.3 e at most, in perchlorates, where our DFT code's match a calculation with all the electrons."}, "notes": ["Sites are numbered by element in the order of the structure's list, and are given only where an element's atoms differ by 0.05 e or more.", "A Bader charge is not an oxidation state: in a salt it's usually smaller, and in an alloy it also counts how the atoms share the space.", "Our own script averages the atoms' charges, and gives any maximum of the density on a bond between two like atoms of a non-metal or metalloid to those atoms.", "The remaining notes are on the crystal's structure and ground state.", "r²SCAN+U can choose the wrong magnetic order, or give one to a crystal that really has none."], "caution": "The crystal's structure or ground state is in some doubt; see the notes after the results.", "values": {"mean_charges_e": {"Y": 2.23, "Mg": 1.75, "Cr": 2.09, "O": -1.38}, "charges_of_unlike_sites_e": {"O1": -1.41, "O2": -1.37, "O3": -1.36}, "mean_basin_volumes_Å3": {"Y": 12.5, "Mg": 4.3, "Cr": 6.5, "O": 12.4}}, "structure": {"cell": {"a": 5.314, "b": 5.381, "c": 5.362, "alpha": 91.33, "beta": 119.1, "gamma": 119.15}, "sites": [["Y", "2i", 0.4977, 0.7252, 0.2472], ["Mg", "1a", 0, 0, 0], ["Cr", "1g", 0, 0.5, 0.5], ["O", "2i", 0.1204, 0.3187, 0.8103], ["O", "2i", 0.1299, 0.3216, 0.3238], ["O", "2i", 0.4727, 0.8461, 0.7417]], "relaxed_in": "r²SCAN+U (U = 1 eV on Cr)", "starting_structure": "a calculated one from the Alexandria database"}, "ground_state": {"method": "r²SCAN+U", "program": "our DFT code", "energy_above_hull_meV_per_atom": 54, "magnetic_order": "antiferromagnetic", "kind_of_order_is_decided_in_this_method": false}, "notes_on_the_results": {"notes": ["The remaining notes are on the crystal's structure and ground state.", "Another structure of this formula, one from our own calculations in space group P2_1/c, lies 51 meV per atom below the crystal.", "The magnetic order is undecided, since the lowest states are too close to rank with confidence.", "The gap depends on the order: in r²SCAN+U and on the same k-points, another state, with a net moment of 2.0 μB per formula unit, has a gap that is 0.29 eV narrower.", "In our tests on oxides of tetravalent or pentavalent Cr, so narrow a gap in r²SCAN with a U was typically a quarter of HSE06's. So it may be several times too narrow, though the only one that we could set against measurement was too wide."]}, "run_times": {"this_property": ["Our DFT code, r²SCAN+U single point with Bader charges (20 atoms, 196 k-points, spin-polarised): 42 s on 16 vCPUs (AMD EPYC)."]}}